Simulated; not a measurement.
{"material": "Pnma NiGe(101) on R-3m Pt₂Te₃(0001)", "family": "joints between two conductors", "design": {"substrate": "Pt2Te3", "film": "NiGe", "fit": 1}, "method": "One abrupt interface between two stoichiometric slabs in vacuum, at 0 K, with the film strained to the substrate. Indices are on the axes of each space group's standard setting. Each crystal was relaxed beforehand in r²SCAN+rVV10 in VASP. The learned potential PET-MAD ranked its faces and endings, and with D3 chose the arrangement, and but for magnetic metals and some other magnets set the film's thinning and inner displacements and each slab's far face, which DFT holds as they are. r²SCAN+rVV10 in our DFT code (PAW, 480 eV, dipole correction) relaxed up to 6 Å on each side of the interface, and the same atoms of each slab alone, for up to three pairs of endings. The values are those of the pair with the highest work of separation less the cost of its two cuts, which is the potential's less what the bare slabs gain in DFT.", "check_against_measurements": {"summary": "The works were compared with published values for 30 pairs. The 6 pairs of solid elements, whose values rest on estimated surface energies, were 0.27 J/m² off (root mean square), but the 24 of a metal on a carbide, nitride or boride, mostly measured as liquid drops and then raised by 28% (the median by which the solid metals' calculated surface energies exceed their liquids' measured surface tensions), were 1.3 J/m² too high on average, and their differences hardly beat predicting none (1.15 against 1.26 J/m²). The work functions of 41 faces, nearly all of elements, were 0.31 eV off, and 0.11 eV too low on average. Works between other compounds, and the distance, are unchecked. About a fifth of the library was added after this comparison: most of its magnets, ordered alloys and semimetals, every crystal of over 24 atoms, and those with Pr, Nd or a noble gas.", "properties": {"work of separation": {"bar": "missed, with an error in a change of 1.18 J/m², against a bar of 0.45 and 1.44 for predicting no change", "least_change_taken_as_resolved": "1.45 J/m²"}, "contact potential": {"bar": "missed, with an error in a change of 0.41 eV, against a bar of 0.30 and 0.82 for predicting no change", "least_change_taken_as_resolved": "0.45 eV"}}}, "warnings": ["Nothing tests how far the two crystals would react in time, or whether this interface could be grown. Other faces, endings or oxygen contents can give very different values."], "substrate": {"formula": "Pt2Te3", "space_group": "R-3m", "lattice_lengths_A": [4.014, 4.014, 51.778], "face": "(0001)", "cells_in_the_ending": 1, "outer_planes_before_relaxing": "Te, Pt at 1.4 Å, Te at 2.7 Å", "on_the_relaxed_bare_face": "each element's outermost atom lies at a depth of 0.0 Å for Te and 1.4 Å for Pt", "bare_work_function_eV": 4.69}, "film": {"formula": "NiGe", "space_group": "Pnma", "lattice_lengths_A": [5.315, 3.426, 5.777], "face": "(101)", "cells_in_the_ending": 1, "outer_planes_before_relaxing": "Ni₂Ge, Ge at 0.8 Å, Ge at 1.6 Å, Ni₂Ge at 2.4 Å", "on_the_relaxed_bare_face": "each element's outermost atom lies at a depth of 0.0 Å for Ge and 0.1 Å for Ni", "note": "The lattice lengths are the unstrained crystal's, and the bare levels the strained film's.", "bare_work_function_eV": 4.72}, "fit": "2 cells of NiGe(101) on 4 of Pt₂Te₃(0001), with [010] along [10-10], in 55.8 Å² and 88 atoms; the film is strained by +2.3% and +1.5% in the plane and −1.0% along its normal", "values": {"work_of_separation_J_per_m2": 1.29, "shortest_distance_across_A": 2.51, "contact_potential_eV": 0.02}, "standard_errors": {}, "definitions": {"work_of_separation_J_per_m2": "The energy to part the interface into two relaxed slabs, with the film still strained.", "shortest_distance_across_A": "The shortest distance between an atom of the substrate and one of the film.", "contact_potential_eV": "The film's work function less the substrate's, on the bare faces that join."}, "search": ["the learned potential PET-MAD, with D3's dispersion, relaxed 32 placings of 2 pairs of endings, and has a work of separation of 1.43 J/m² for this one", "Pt₂Te₃ ends, before relaxing and in one cell of its face, in Te, Pt at 1.4 Å, Te at 2.7 Å", "NiGe ends, before relaxing and in one cell of its face, in Ni₂Ge, Ge at 0.8 Å, Ge at 1.6 Å, Ni₂Ge at 2.4 Å"], "other_endings": ["in the same DFT with NiGe ending in Ge, Ni₂Ge at 0.8 Å, Ni₂Ge at 2.3 Å, which ranks 0.36 J/m² behind: contact potential +0.27 eV and work of separation 0.85 J/m², with a bare work function of 4.97 eV for NiGe and Ni–Te nearest across (its joined cell's furthest atom, of Ge, moved 0.60 Å)"], "bonding": "shortest distance across 2.51 Å (Ni–Te, the film's atom first); contacts within 1.17 times their covalent radii and 0.7 Å of both atoms' shortest: Ni–Te 10.8 per nm² at 2.51–2.86 Å", "structure": {"cell_A": [[0.0, 6.952, 0.0], [-8.027, 0.0, 0.0], [0.0, 0.0, 40.32]], "symbols": "Te Pt Te Te Pt Pt Te Te Pt Te Te Pt Te Te Pt Pt Te Te Pt Te Te Pt Te Te Pt Pt Te Te Pt Te Te Pt Te Te Pt Pt Te Te Pt Te Ni Ni Ge Ge Ge Ge Ni Ni Ni Ni Ge Ge Ge Ge Ni Ni Ni Ni Ge Ge Ge Ge Ni Ni Ni Ni Ge Ge Ge Ge Ni Ni Ni Ni Ge Ge Ge Ge Ni Ni Ni Ni Ge Ge Ge Ge Ni Ni", "substrate_atoms": 40, "positions_from_the_learned_potential_A": [[-4.02, 2.31, 6.7], [-2.02, 1.15, 8.09], [-4.02, 6.95, 9.47], [-4.01, 2.32, 12.17], [-2.01, 1.16, 13.37], [-2.01, 3.48, 14.84], [-4.01, 2.32, 16.04], [-2.07, 1.16, 18.63], [-4.0, 6.92, 20.07], [-4.18, 2.33, 21.62], [-6.03, 5.79, 6.7], [-4.02, 4.63, 8.09], [-6.03, 3.47, 9.47], [-6.02, 5.79, 12.17], [-4.01, 4.63, 13.37], [-4.01, 6.95, 14.84], [-6.02, 5.79, 16.04], [-4.07, 4.57, 18.69], [-6.06, 3.47, 20.08], [-5.88, 5.84, 21.66], [-0.01, 2.31, 6.7], [-6.03, 1.15, 8.09], [-0.01, 6.95, 9.47], [-8.03, 2.32, 12.17], [-6.02, 1.16, 13.37], [-6.02, 3.48, 14.84], [-0.0, 2.32, 16.04], [-5.97, 1.12, 18.7], [-7.99, 0.0, 19.99], [-0.11, 2.29, 21.36], [-2.02, 5.79, 6.7], [-0.01, 4.63, 8.09], [-2.02, 3.47, 9.47], [-2.01, 5.79, 12.17], [-8.03, 4.63, 13.37], [-0.0, 6.95, 14.84], [-2.01, 5.79, 16.04], [-7.97, 4.66, 18.64], [-2.03, 3.45, 19.97], [-1.89, 5.76, 21.31], [-0.65, 2.35, 33.5], [-4.65, 0.61, 33.46], [-3.01, 2.35, 33.62], [-6.32, 2.35, 33.06], [-0.38, 0.61, 32.05], [-3.64, 0.61, 31.4], [-2.0, 2.35, 31.28], [-6.03, 0.61, 31.26], [-4.23, 2.35, 29.8], [-0.25, 0.61, 29.73], [-6.59, 2.35, 29.72], [-1.82, 2.35, 28.99], [-3.98, 0.61, 28.2], [-7.22, 0.6, 27.49], [-5.55, 2.35, 27.45], [-1.55, 0.6, 27.4], [-7.74, 2.35, 25.92], [-3.81, 0.63, 25.9], [-2.09, 2.35, 25.83], [-5.39, 2.36, 25.11], [-7.45, 0.59, 24.2], [-2.68, 0.65, 23.77], [-0.99, 2.33, 23.69], [-5.07, 0.61, 23.56], [-0.65, 5.82, 33.5], [-4.65, 4.09, 33.46], [-3.01, 5.83, 33.62], [-6.32, 5.82, 33.06], [-0.38, 4.09, 32.05], [-3.64, 4.08, 31.4], [-2.0, 5.82, 31.28], [-6.03, 4.09, 31.26], [-4.23, 5.82, 29.8], [-0.25, 4.09, 29.73], [-6.59, 5.82, 29.72], [-1.82, 5.82, 28.99], [-3.98, 4.08, 28.2], [-7.22, 4.09, 27.49], [-5.55, 5.82, 27.45], [-1.56, 4.09, 27.4], [-7.77, 5.82, 25.89], [-3.81, 4.07, 25.9], [-2.13, 5.82, 25.85], [-5.34, 5.83, 25.15], [-7.46, 4.1, 24.19], [-2.71, 4.01, 23.75], [-1.12, 5.79, 23.69], [-5.09, 4.12, 23.55]], "relaxed_positions_A": [[-4.02, 2.31, 6.7], [-2.02, 1.15, 8.09], [-4.02, 6.95, 9.47], [-4.01, 2.32, 12.17], [-2.01, 1.16, 13.37], [-2.01, 3.48, 14.84], [-4.01, 2.32, 16.04], [-2.05, 1.13, 18.65], [-3.97, 6.89, 20.07], [-4.2, 2.29, 21.61], [-6.03, 5.79, 6.7], [-4.02, 4.63, 8.09], [-6.03, 3.47, 9.47], [-6.02, 5.79, 12.17], [-4.01, 4.63, 13.37], [-4.01, 6.95, 14.84], [-6.02, 5.79, 16.04], [-4.07, 4.53, 18.71], [-6.07, 3.44, 20.09], [-5.86, 5.81, 21.67], [-0.01, 2.31, 6.7], [-6.03, 1.15, 8.09], [-0.01, 6.95, 9.47], [-8.03, 2.32, 12.17], [-6.02, 1.16, 13.37], [-6.02, 3.48, 14.84], [0.0, 2.32, 16.04], [-5.97, 1.08, 18.72], [-7.99, -0.03, 20.02], [-0.1, 2.27, 21.39], [-2.02, 5.79, 6.7], [-0.01, 4.63, 8.09], [-2.02, 3.47, 9.47], [-2.01, 5.79, 12.17], [-8.03, 4.63, 13.37], [0.0, 6.95, 14.84], [-2.01, 5.79, 16.04], [-7.98, 4.63, 18.65], [-2.03, 3.42, 20.02], [-1.89, 5.74, 21.34], [-0.61, 2.36, 33.52], [-4.61, 0.62, 33.49], [-2.97, 2.36, 33.65], [-6.28, 2.36, 33.08], [-0.34, 0.62, 32.07], [-3.6, 0.62, 31.42], [-1.96, 2.35, 31.3], [-5.99, 0.62, 31.29], [-4.19, 2.35, 29.83], [-0.21, 0.62, 29.76], [-6.55, 2.35, 29.74], [-1.78, 2.35, 29.02], [-3.93, 0.62, 28.24], [-7.17, 0.61, 27.52], [-5.5, 2.36, 27.44], [-1.51, 0.61, 27.42], [-7.78, 2.34, 25.95], [-3.84, 0.65, 25.95], [-2.12, 2.35, 25.86], [-5.44, 2.37, 25.11], [-7.47, 0.59, 24.2], [-2.72, 0.65, 23.81], [-1.03, 2.33, 23.73], [-5.1, 0.61, 23.59], [-0.61, 5.83, 33.52], [-4.61, 4.09, 33.49], [-2.97, 5.83, 33.65], [-6.28, 5.83, 33.08], [-0.34, 4.09, 32.07], [-3.6, 4.09, 31.42], [-1.96, 5.83, 31.3], [-5.99, 4.09, 31.29], [-4.19, 5.83, 29.83], [-0.21, 4.09, 29.76], [-6.55, 5.83, 29.74], [-1.78, 5.83, 29.02], [-3.93, 4.09, 28.24], [-7.18, 4.09, 27.51], [-5.49, 5.83, 27.48], [-1.52, 4.1, 27.42], [-7.8, 5.83, 25.93], [-3.84, 4.07, 25.95], [-2.17, 5.82, 25.86], [-5.38, 5.84, 25.18], [-7.48, 4.1, 24.22], [-2.74, 4.03, 23.77], [-1.14, 5.81, 23.72], [-5.08, 4.15, 23.59]], "largest_force_eV_per_A": 0.013}, "run_times": ["structure search with the learned potential PET-MAD and D3 (88 atoms): 120 s on 16 vCPUs (AMD EPYC).", "r²SCAN+rVV10 relaxation of a slab in our DFT code, 5 runs (40 to 88 atoms): 50 to 336 s each on 16 vCPUs (Intel Xeon).", "r²SCAN+rVV10 single point of a slab in our DFT code, 5 runs (40 to 88 atoms): 64 to 438 s each on 16 vCPUs (Intel Xeon)."]}